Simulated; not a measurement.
{"formula": "Cu2MgSiSe4", "space_group": "Pmn2_1", "property": "point defect", "of": {"defect": "Al on Mg's site"}, "method": {"name": "DD-RSH-CAM supercell at one k-point, with the atoms relaxed from where r²SCAN left them after a search in PBEsol, and corrected for its size, with r²SCAN's changes of energy in a larger supercell of 160 atoms", "program": "VASP 6.6.1, with our DFT code for the band gap and the permittivities, and pydefect 0.10.1 for the correction", "known_error": "Seventeen donors' levels were 0.19 eV from measured ones on average, but the six deeper than 0.1 eV were 0.4 off and the worst 1.7; those tests had no larger supercell and no relaxation in the hybrid."}, "notes": ["Charges from +1 to −1 were calculated, in a supercell of 64 atoms whose images lie 12.3 Å apart. There, at one mean-value k-point, away from Γ, VASP relaxed 14 defect structures with PBEsol, and then, with r²SCAN, the best at each charge that the defect held. A relaxation stops, often at its first step in the second functional, once it is predicted to gain under 4 meV more in the first or 8 meV in the second, and that gain is counted. One that runs out of steps may have up to 50 meV left. The size correction (after Kumagai and Oba) uses a static permittivity of 8.8 to 9.3 by axis.", "Only the nearest neighbours are listed, so longer bonds may be left out.", "The remaining notes are on the crystal's structure and ground state.", "r²SCAN puts Cu's and Ag's filled d levels too high, so such a compound's gap is typically 0.6 to 1.1 eV too narrow, and can close."], "caution": "Some of these results are doubtful; see the notes after them.", "structure": {"cell": {"a": 7.955, "b": 6.782, "c": 6.514}, "sites": [["Cu", "4b", 0.2474, 0.177, 0], ["Mg", "2a", 0, 0.3461, 0.4889], ["Si", "2a", 0, 0.6764, 0.9913], ["Se", "2a", 0, 0.3533, 0.8868], ["Se", "2a", 0, 0.6967, 0.344], ["Se", "4b", 0.2315, 0.8409, 0.8678]], "relaxed_in": "r²SCAN", "starting_structure": "a measured one from the Crystallography Open Database"}, "values": {"host_band_gap_eV": 2.91, "stable_charges": [1, 0, -1], "transition_levels": [{"charges": "+1/0", "above_valence_band_eV": 2.39, "below_conduction_band_eV": 0.52}, {"charges": "0/-1", "above_valence_band_eV": 2.79, "below_conduction_band_eV": 0.12}], "capture_of_a_carrier": {"charge_before": 0, "captures": "hole", "zero_phonon_line_eV": 2.39, "relaxation_energy_eV": 0.32, "mean_phonon_energy_meV": 32, "huang_rhys_factor": 10.2, "classical_barrier_to_nonradiative_capture_eV": 3.34, "emission_peak_if_radiative_eV": 2.07, "emission_width_at_300_K_eV": 0.32}}, "ground_state": {"method": "r²SCAN", "program": "our DFT code", "energy_above_hull_meV_per_atom": 14, "magnetic_order": "none"}, "notes_on_the_results": {"notes": ["VASP then relaxed the perfect cell and three of the defect's structures in DD-RSH-CAM, on the same lattice. The perfect cell's atoms moved by up to 0.05 Å, which gained 0.42 eV, and the defect's structures were given the same moves beforehand. The valence-band top is the perfect cell's highest level, moved by r²SCAN's step from its k-point to the true top. The gap of 2.91 eV is DD-RSH-CAM's by our DFT code on r²SCAN's structure, plus the 0.15 eV by which relaxing widened it at the cell's k-point. DD-RSH-CAM's share of exact exchange falls from 100% at short range to 14% at long range, which is the inverse of the crystal's electronic permittivity, and is half way between at 0.4 Å. In our tests DD-RSH-CAM gives Cu₂O its measured gap, but makes those of CuCl, CuBr and CuI 0.5 to 0.8 eV too wide.", "With r²SCAN, VASP also relaxed the states that are stable or nearly so in a larger supercell, of 160 atoms whose images lie 15.9 Å apart, and corrected them likewise. That changed their energies by −0.01 eV at +1, +0.10 eV at 0 and +0.05 eV at −1. DD-RSH-CAM wasn't run in that cell, and its energies at those charges are given the same changes. A still larger cell might move a level by up to as much again, either way.", "As the Fermi level rises through the gap, the defect's charge goes from +1 to 0, then −1. (+1/0) lies 2.39 eV above the valence-band top and 0.52 eV below the conduction-band bottom. (0/−1) lies 2.79 eV above the valence-band top and 0.12 eV below the conduction-band bottom.", "Counting from the valence-band top, the study from r²SCAN's energies, in HSE06's gap of 2.1 eV, has (+1/0) at 1.86 eV; (0/−1) at 2.04 eV. That puts (+1/0) 0.24 eV and (0/−1) 0.06 eV below HSE06's conduction-band bottom.", "At a charge of +1, it has 4 Se at 2.39 to 2.45 Å, where Mg had 4 Se at 2.53 to 2.59 Å. At a charge of 0, with one unpaired electron and 54% of the atoms' spin on one Al and two Si, it has 4 Se at 2.41 to 2.46 Å, where Mg had 4 Se at 2.53 to 2.59 Å. At a charge of −1, it has 1 Si at 2.41 Å, 3 Se at 2.46 Å and 1 Cu at 2.85 Å, where Mg had 4 Se at 2.53 to 2.59 Å (of which 1 Se is now 3.88 Å away), and lies 1.4 Å off the site.", "The defect's own relaxation in DD-RSH-CAM gained 0.01 eV at +1, 0.02 eV at 0 and 0.04 eV at −1.", "At a charge of 0 the defect can capture a hole from the valence-band top, which frees 2.39 eV. The atoms then move, by 3.1 amu^½ Å in mass-weighted distance, and give 0.32 eV to phonons, so the emission peaks at 2.07 eV. Of that relaxation, 0.06 eV is the correction for the cell's size, mostly for the ions' polarisation beyond it. The motion and its forces are only those within the cell. By the forces that set off that motion, the phonons' mean energy is 32 meV, and so the Huang–Rhys factor is 10. That makes the band 0.24 eV wide at half its height in the cold, and 0.32 eV at 300 K. The two states' parabolas cross 3.3 eV up, which is the classical barrier to capture without light. Any error in DD-RSH-CAM's gap passes into these energies. Stiff modes rule the phonons' mean energy, so the Huang–Rhys factor is a lower bound. This hybrid's light wasn't checked against measurement."]}, "run_times": {"this_property": ["Our DFT code, r²SCAN DFPT permittivity and Born charges with their ground state (16 atoms, 72 k-points, further k-points of its own for the field's response): 7 s on one H100 GPU.", "Our DFT code, RPA@r²SCAN dielectric matrix at one q-point with its ground state (16 atoms, 2 k-points, 1,466 empty bands, 150 eV screening cutoff): 36 s on 16 vCPUs (AMD EPYC).", "Our DFT code, DD-RSH-CAM single point (16 atoms, 54 k-points): 2.6 min on 16 vCPUs (AMD EPYC).", "Our DFT code, DD-RSH-CAM's screened stand-in single point with band energies (16 atoms, 54 k-points, bands at 5 k-points): 4.6 min on 16 vCPUs (AMD EPYC).", "Our DFT code, r²SCAN single point (16 atoms, 36 k-points): 23 s on 4 vCPUs (AMD EPYC).", "Our DFT code, HSE06 single point with band energies (16 atoms, 54 k-points, bands at 5 k-points): 5.0 min on 16 vCPUs (AMD EPYC).", "Our DFT code, r²SCAN single point with band energies (16 atoms, 54 k-points, bands at 4 k-points): 20 s on 4 vCPUs (AMD EPYC).", "Our DFT code, r²SCAN DFPT Γ-point phonons, permittivity and Born charges with their ground state (16 atoms, 72 k-points, further k-points of its own for the field's response): 10 min on 4 vCPUs (Intel Xeon 6975P-C).", "pydefect, finite-size charge corrections, 22 runs: 2 to 4 s each on 4 vCPUs, summing to 56 s.", "Its runs, timed or not, include those on the perfect crystal, and the semilocal search for the defect's structures."]}}